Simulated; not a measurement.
{"formula": "BaGe2As2", "space_group": "P4_2mc", "property": "second-order optical susceptibility", "method": {"name": "r²SCAN perturbation theory to third order, for the electrons at low frequency with the ions held, on the structure from r²SCAN+rVV10", "program": "The DFT code, with our own scripts for the figures over directions", "known_error": "The error of these figures isn't known, since our tests against measurement counted no such run."}, "notes": ["The response has local fields but no excitons, and keeps r²SCAN's own gap, which is about 0.4 eV on its k-mesh, though a mesh can miss the band edges."], "caution": "Some of these results are doubtful; see the notes after them.", "values": {"powder_d_pm_per_V": null, "largest_d_with_pump_and_harmonic_polarised_alike_pm_per_V": null}, "structure": {"cell": {"a": 7.815, "c": 8.663}, "sites": [["Ba", "2a", 0, 0, 0], ["Ba", "2c", 0, 0.5, 0.023], ["Ge", "4e", 0.1633, 0.5, 0.6076], ["Ge", "4e", 0.3346, 0.5, 0.3673], ["As", "8f", 0.2307, 0.2457, 0.7555]], "relaxed_in": "r²SCAN+rVV10", "starting_structure": "a measured one from the Crystallography Open Database"}, "ground_state": {"method": "r²SCAN+rVV10", "program": "dft", "energy_above_hull_meV_per_atom": 0, "magnetic_order": "none"}, "notes_on_the_results": {"notes": ["This run failed a check, so its figures are only in these notes, as calculated, and aren't given as values. In r²SCAN+rVV10 the least direct gap is only 0.57 eV, under our limit of 0.7 eV, below which a response of third order depends strongly on the gap, and may not be converged.", "d = χ⁽²⁾/2 in pm/V, with x, y and z along a, b and c: d₃₃ = +96.1, d₃₁ = +4.02, and symmetry gives the rest.", "Kurtz and Perry's root mean square over orientations, as for a powder, is 42.2 pm/V. With the pump and its harmonic polarised alike, d reaches 96.1 pm/V, along c.", "The electrons' refractive index at low frequency is 3.595 for light polarised across c and 3.346 along it. Miller's ratio, the powder's d over the cube of the mean susceptibility of 11.3, is 0.029 pm/V. The run bounds its own numerical error at 0.05 pm/V in an entry of d.", "The remaining notes are on the crystal's structure and ground state.", "In r²SCAN+rVV10, a gap as narrow as this crystal's is often half the real one, or less."]}, "run_times": {"this_property": ["r²SCAN DFPT Raman tensors and χ⁽²⁾ with their ground state (20 atoms, 3×3×3 k-mesh, 180-point k-mesh for the density and further k-points of its own for the field's response): 41 min on 16 vCPUs (Intel Xeon)."]}}